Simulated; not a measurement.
{"formula": "Ti3RuO8", "space_group": "Immm", "property": "thermal expansion", "method": {"name": "harmonic phonons by finite displacements in r²SCAN", "program": "Our DFT code for the forces and phonopy 4.13 for the interpolation, with our own scripts for the force constants and sums", "known_error": "In our tests of r²SCAN, 11 of 136 crystals with a measured structure had an imaginary mode, and in 7 crystals whose lowest mode was at 20i to 73i cm⁻¹, VASP's lay within 9 cm⁻¹ of it."}, "notes": ["The electrons are smeared by 0.15 eV, which weakens any anomaly that comes from the Fermi surface.", "The k-points can move a metal's low modes far: in our tests a denser mesh raised one by half in one metal, and made a large imaginary one real in another.", "The spectrum is that of this magnetic state, and weak moments that the real metal lacks could hide an instability.", "Wavevectors q are in the reciprocal axes of the conventional cell.", "The remaining notes are on the crystal's structure and ground state.", "Without a U, r²SCAN can turn an insulating oxide or halide with moments into a metal.", "r²SCAN can give a metal moments that are too large, or that the real one lacks, and can choose the wrong order."], "caution": "Some of these results are doubtful; see the notes after them.", "structure": {"cell": {"a": 5.95, "b": 6.478, "c": 6.536}, "sites": [["Ti", "2a", 0, 0, 0], ["Ti", "4f", 0.2461, 0.5, 0], ["Ru", "2b", 0, 0.5, 0.5], ["O", "4g", 0, 0.3064, 0], ["O", "4h", 0, 0.1983, 0.5], ["O", "8m", 0.2426, 0, 0.1994]], "relaxed_in": "r²SCAN", "starting_structure": "an ordered model of a disordered alloy, made by putting other elements into a structure from the Materials Project or the Crystallography Open Database and relaxing it with the learned potential PET-OMat"}, "values": {"mean_linear_expansion_at_300_K_1e-6_per_K": null}, "ground_state": {"method": "r²SCAN", "program": "our DFT code", "energy_above_hull_meV_per_atom": 46, "magnetic_order": "antiferromagnetic"}, "notes_on_the_results": {"notes": ["No expansion was calculated, since the quasi-harmonic approximation needs every phonon to be real.", "The imaginary modes weren't calculated again with more k-points, although too few can make one where the bands are steep.", "There are imaginary modes at 3 of the 5 wavevectors that were calculated. The lowest calculated mode is 92i cm⁻¹ at q = (0, 1/2, 1/2). It has 93% of its kinetic energy on Ti. Ti moves furthest. So in r²SCAN the crystal would distort at 0 K, but that functional can invent such a mode in a magnetic metal. In our test it gave a stable ferromagnet (hcp Co) a mode of about 250i cm⁻¹ in two codes, where PBEsol has a real one at 266 cm⁻¹.", "The remaining notes are on the crystal's structure and ground state.", "The ground state leaves out spin–orbit coupling, which is strong on Ru, and can change or remove the moments, and with them the order and any gap."]}, "run_times": {"this_property": ["Our DFT code, r²SCAN single point, 56 runs (spin-polarised): from 23 s (24 atoms, 384 k-points) to 4.4 min (48 atoms, 192 k-points) on 16 vCPUs (AMD EPYC), summing to 2.6 h.", "phonopy, phonon spectrum and thermal properties from given force constants (12 atoms): 3 s on 4 vCPUs (AMD EPYC).", "phonopy, phonon density of states from given force constants (12 atoms): 2 s on 4 vCPUs (AMD EPYC).", "Together these used 41 vCPU-hours."]}}